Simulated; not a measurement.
{"formula": "Ag2In2TeS3", "space_group": "C2", "property": "effective masses", "method": {"name": "r²SCAN+rVV10 without spin–orbit coupling or phonons, as the bare bands' conductivity masses, averaged over each edge's carriers at 300 K", "program": "The DFT code and BoltzTraP2 26.3.1"}, "notes": ["A carrier's mass is the harmonic mean over directions.", "The distance to the next band is the least at one k-point, among the states within 0.1 eV of the edge.", "Spin–orbit coupling on its heavy atoms can change the masses markedly.", "The remaining notes are on the crystal's structure and ground state.", "r²SCAN+rVV10 puts Cu's and Ag's filled d levels too high, so such a compound's gap is typically 0.6 to 1.1 eV too narrow, and can close."], "caution": "Some of these results are doubtful; see the notes after them.", "values": {"electron_mass_mₑ": 0.12, "electron_masses_by_direction_mₑ": {"at 17° from the normal to the bc plane": 0.11, "along b": 0.12, "at 17° from c": 0.14}, "electron_density_of_states_mass_mₑ": 0.12, "effective_density_of_conduction_states_at_300_K_per_cm3": 1e+18, "conduction_bottom_at": "Γ", "distance_to_the_next_conduction_band_eV": 1.96, "hole_mass_mₑ": 0.68, "hole_masses_by_direction_mₑ": {"at 21° from the normal to the bc plane": 0.4, "along b": 0.96, "at 21° from c": 1.1}, "hole_density_of_states_mass_mₑ": 0.77, "effective_density_of_valence_states_at_300_K_per_cm3": 1.7e+19, "valence_top_at": "Γ", "distance_to_the_next_valence_band_eV": 0.07}, "structure": {"cell": {"a": 13.008, "b": 5.934, "c": 6.09, "beta": 116.73}, "sites": [["Ag", "4c", 0.1423, 0, 0.8636], ["In", "4c", 0.1276, 0.4637, 0.3884], ["Te", "2a", 0, 0.7439, 0], ["S", "2b", 0, 0.2299, 0.5], ["S", "4c", 0.2489, 0.2187, 0.2668]], "relaxed_in": "r²SCAN+rVV10", "starting_structure": "a calculated one, made by putting other elements into a structure from the Materials Project or the Crystallography Open Database and relaxing it with the learned potential PET-OMat"}, "ground_state": {"method": "r²SCAN+rVV10", "program": "dft", "energy_above_hull_meV_per_atom": 43, "magnetic_order": "none"}, "notes_on_the_results": {"notes": ["The gap of these bands, 0.73 eV, is well under HSE06's with spin–orbit coupling, 1.27, so a light band's mass is probably too light."], "on_the_method": {"known_error": "These bands' gap is far from HSE06's, which our tests don't cover, and a light band's mass can then be off by a factor of two or more."}}, "run_times": {"this_property": ["r²SCAN+rVV10 single point with band energies, 5 runs (8 atoms, 120 k-points): from 12 s (bands at 72 k-points) to 41 s (bands at 287 k-points) on 16 vCPUs, summing to 2.0 min.", "BoltzTraP2, band interpolation and Boltzmann transport (8 atoms, 4 bands, 605 irreducible k-points): 5 s on 4 vCPUs (AMD EPYC).", "Together these used 33 vCPU-minutes."]}}